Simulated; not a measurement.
{"formula": "B13C2", "space_group": "R-3m", "property": "electron–phonon coupling and superconductivity", "method": {"name": "Harmonic phonons and their coupling to the electrons by linear response in r²SCAN, without spin–orbit coupling, and then the isotropic Eliashberg equations, with an assumed μ* of 0.13, the conventional value (arXiv:cond-mat/9604124), which we take at the phonons' root mean square energy", "program": "dft", "known_error": "In our tests on 39 superconductors it gave 0.3 to 5.5 times the measured transition temperature, and typically 1.3 times, on 20 its λ was typically 1.5 times the value inferred from experiment, and a few metals that hardly superconduct, or don't, got transitions of up to 12 K."}, "notes": ["The mesh of phonons stands for a supercell 12 Å wide. The electrons' smearing of 0.4 eV, with which the phonons were calculated, can hide a weak charge-density wave. For the sums over the Fermi surface, the phonons and their coupling were interpolated onto a much denser mesh.", "Our own script gets the gap at 0 K, which is Δ and not 2Δ, from the isotropic transition by Mitrović's fit, the coherence length from that gap, and the penetration depth from λ and the plasma energy, as means over directions for a crystal without defects."], "caution": "Some of these results are doubtful; see the notes after them.", "structure": {"cell": {"a": 5.646, "c": 12.091}, "sites": [["B", "3a", 0, 0, 0], ["B", "18h", 0.1054, 0.8946, 0.3868], ["B", "18h", 0.1616, 0.8384, 0.1418], ["C", "6c", 0, 0, 0.1189]], "relaxed_in": "r²SCAN", "starting_structure": "a calculated one from the Materials Project"}, "values": {"electron_phonon_coupling_lambda": 0.78, "lambda_by_the_element_that_moves": {"B": 0.7, "C": 0.08}, "three_lowest_branches_share_of_lambda_percent": 15, "most_strongly_coupled_share_of_the_zone_that_gives_half_of_lambda_percent": 46, "superconducting_temperature_K": 27, "superconducting_temperature_at_other_mu_star_K": {"0.10": 35, "0.16": 20}, "superconducting_temperature_anisotropic_K": 29, "superconducting_temperature_by_mcmillans_formula_K": 28, "superconducting_temperature_by_allen_and_dynes_formula_K": 30, "superconducting_gap_meV": 4.2, "gap_spread_percent": 17, "london_penetration_depth_nm": 81, "coherence_length_nm": 11, "sommerfeld_coefficient_with_phonon_enhancement_mJ_per_K2_per_mol_of_formula_units": 13, "states_of_both_spins_at_fermi_level_per_eV_per_atom": 0.2, "plasma_energy_eV": 3.2, "root_mean_square_fermi_speed_1e6_m_per_s": 0.38, "coupling_weighted_logarithmic_mean_phonon_energy_meV": 69, "coupling_weighted_root_mean_square_phonon_energy_meV": 80, "lambda_times_mean_square_phonon_energy_meV2": 5000, "phonon_energy_below_which_half_of_lambda_lies_meV": 76, "highest_phonon_energy_meV": 200}, "ground_state": {"method": "r²SCAN", "program": "dft", "energy_above_hull_meV_per_atom": 0, "magnetic_order": "none"}, "notes_on_the_results": {"notes": ["The anisotropic transition temperature is from equations that let the gap vary over the Fermi surface, and follow the density of states away from the Fermi level. At a quarter of that temperature, the middle 90% of the states at the Fermi level have gaps of 4.10 to 4.86 meV, a spread of 17% of their mean.", "With an eighth of the points on the mesh for the Fermi surface, λ comes out within 1%, and the transition within 0.1 K. The full mesh's density of states is within 3% of the converged one. The phonons' own mesh wasn't refined. At q = (0, 0, 1.5) and q = (0.5, 0, 0.5) in the reciprocal axes of the cell that is given, where a distortion would double the primitive cell, the phonons are merely interpolated, so an instability there could be missed."]}, "run_times": {"this_property": ["r²SCAN single point, 2 runs (15 atoms): 6 s (80 k-points) and 11 s (784 k-points) on 4 vCPUs (AMD EPYC).", "r²SCAN relaxation (15 atoms, 7×7×7 k-mesh, 4 steps): 6 s on 16 vCPUs (AMD EPYC).", "r²SCAN DFPT electron–phonon coupling with its ground state, Boltzmann resistivity and Eliashberg equations (15 atoms, 432 k-points, 16-point q-mesh, 8,192-point fine k- and q-mesh): 29 min on 60 vCPUs (Intel Xeon).", "Together these used 29 vCPU-hours."]}}